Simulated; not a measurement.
{"formula": "CdSiP2", "space_group": "I-42d", "property": "the optical frequencies, with the atoms that move in each", "method": {"name": "lattice dynamics at Γ, starting from the crystal as relaxed in RPBE", "program": "our DFT code", "run_in": "RPBE", "as_run": ["Our DFT code calculated the vibrations at Γ by perturbation theory in RPBE, for the relaxed crystal."], "in_general": "The harmonic frequencies at the zone centre of the primitive cell are calculated in the ground state's own method and magnetic order, for a metal or an insulator. They leave out the longitudinal shift, anharmonicity and the rest of the zone, so they can't show that a crystal is stable. Against 15 or more crystals' measurements, r²SCAN's and HSE06's highest frequency was typically 2 or 3% off, more if soft. Our DFT code gives the force constants, or VASP the forces on displaced atoms, from which our own scripts take them. The scripts impose the crystal's symmetry and the acoustic sum rule, and find the modes."}, "notes": ["Our DFT code calculated the vibrations at Γ by perturbation theory in RPBE, for the relaxed crystal."], "structure": {"cell": {"a": 5.784, "c": 10.64}, "sites": [["Cd", "4a", 0, 0, 0], ["Si", "4b", 0, 0, 0.5], ["P", "8d", 0.2974, 0.25, 0.125]], "relaxed_in": "RPBE", "starting_structure": "a calculated one from the Open Quantum Materials Database"}, "values": {"lowest_optical_vibration_at_Γ_in_cm⁻¹": 66, "highest_vibration_at_Γ_without_the_longitudinal_shift_in_cm⁻¹": 448}, "notes_on_the_results": {"notes": ["Optical vibrations at Γ in cm⁻¹, each with the element that has the largest share of its kinetic energy: 66 (×2, 84% Cd), 82 (94% Cd), 102 (38% Cd), 142 (×2, 37% Cd), 236 (×2, 51% P), 260 (×2, 87% P), 276 (100% P), 279 (85% P), 299 (63% P), 301 (100% P), 356 (100% P), 414 (68% Si), 419 (×2, 61% Si), 447 (55% P), 448 (×2, 55% Si). In a polar crystal these are the transverse frequencies.", "Each element's frequency in cm⁻¹, if one of its atoms moved in every primitive cell, all in step, with the other atoms held, as a root mean square over sites and directions: Cd 110, Si 349 and P 302. The root mean square of all the frequencies at Γ, with the three acoustic ones as zero, is 281 cm⁻¹."]}, "run_times": {"this_calculation": ["Our DFT code, RPBE DFPT Γ-point phonons with their ground state (8 atoms, 5×5×5 k-mesh): 17 s on 16 vCPUs (AMD EPYC)."]}}